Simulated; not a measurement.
{"formula": "SrCa2PdO5", "space_group": "Immm", "property": "spin–orbit splittings at the band edges", "method": {"name": "r²SCAN with spin–orbit coupling", "program": "dft", "known_error": "In our tests on 11 semiconductors with no atom heavier than tellurium, r²SCAN's split-off energies were typically 5% under the measured ones (in Carrier and Wei, arXiv:cond-mat/0403409), while its gaps are usually too narrow, and its spin splittings have had only one test against measurement (Sakano et al., arXiv:1205.3005)."}, "notes": ["The bands, and so the gap, were made self-consistent with spin–orbit coupling, with no atom moved.", "The crystal has an inversion, which with time reversal keeps every level twofold, so no band's spins are split.", "Coordinates of k are in the reciprocal axes of the conventional cell."], "caution": "The crystal's structure or ground state is in some doubt; see the notes after the results.", "values": {"r²SCAN_gap_without_the_coupling_eV": 0.12, "r²SCAN_gap_with_the_coupling_eV": 0.11, "valence_top_at": "near k = (0.5, 0, 0)", "conduction_bottom_at": "Γ", "valence_spin_splitting_meV": 0, "valence_spin_splitting_coefficient_α_eV_Å": 0, "conduction_spin_splitting_meV": 0, "conduction_spin_splitting_coefficient_α_eV_Å": 0}, "structure": {"cell": {"a": 3.834, "b": 5.657, "c": 11.134}, "sites": [["Sr", "2a", 0, 0, 0], ["Ca", "4j", 0.5, 0, 0.2899], ["Pd", "2c", 0.5, 0.5, 0], ["O", "2d", 0.5, 0, 0.5], ["O", "8l", 0, 0.2427, 0.3677]], "relaxed_in": "r²SCAN", "starting_structure": "a calculated one from the Alexandria database"}, "ground_state": {"method": "r²SCAN", "program": "dft", "energy_above_hull_meV_per_atom": 58, "magnetic_order": "none"}, "notes_on_the_results": {"notes": ["Without the coupling, neither edge is a threefold level that lies clear of the other bands, so no split-off energy is given.", "The remaining notes are on the crystal's structure and ground state.", "In r²SCAN, a gap as narrow as this crystal's is often half the real one, or less."]}, "run_times": {"this_property": ["r²SCAN+SOC single point with band energies (9 atoms, 128 k-points, with a search for the band edges over many further k-points): 13 s on 16 vCPUs (AMD EPYC)."]}}